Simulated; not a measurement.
{"formula": "Na2Mn2PdO6", "space_group": "C2/m", "property": "orbital make-up of the electronic states", "method": {"name": "r²SCAN+U (U = 1.7 eV on Mn), with Löwdin's projections of the states", "program": "our DFT code", "known_error": "In our tests on eleven compounds of Cr to Ni, VASP's U, which acts on other orbitals than our DFT code's, gave the d states 1 to 9 points more of the valence edge, in one made the lowest empty state another band's, and moved the d states' centre up by up to 0.4 eV and the anion's p down by up to 0.6 in the five where those were compared, while another choice of orbitals often changes a share by 10 to 60% of itself."}, "notes": ["Our DFT code projects the states on free atoms' orbitals, made orthogonal by Löwdin's method, and our own script averages over energy, so counts and shares are approximate.", "A shell's centre is the mean energy of the middle 80% of its filled states, over all its element's atoms, and its marks are the means around their 10% and 90% points. Its count includes its share of the bonds, so a formally empty shell has one too.", "What a shell has below the lowest energy that is counted, as in the 2s bands of N, O and F, is left out, so its count can be short.", "Energies are from the valence-band top, and states are counted down to −12 eV. A shell may have gaps between its marks, so its centre is a mean and needn't be a level. Weight in a distant band can pull a mark far out, and the centre too.", "The U lowers the filled states of the shell that it acts on and raises the empty ones, so these figures depend on its size.", "The shares of the highest filled and the lowest empty state are means over any states that are degenerate with them. Those within 0.3 eV can differ, since a flatter band nearby can outweigh that state.", "The rest of the states lies in shells that aren't named, such as most elements' outer s, or in no orbital, as between the atoms. Most metals' empty p shells aren't projected on, so their neighbours' counts and shares take in part of that weight.", "The remaining notes are on the crystal's structure and ground state.", "In our tests on oxides, the gap in r²SCAN with a U missed measured ones by 0.5 eV on average, and was about as often too wide as too narrow.", "r²SCAN+U can choose the wrong magnetic order, or give one to a crystal that really has none."], "caution": "The crystal's structure or ground state is in some doubt; see the notes after the results.", "values": {"filled_shells": {"Mn 3d": {"electrons_per_atom": 4.9, "centre_eV": -3.67, "lower_mark_eV": -6.0, "upper_mark_eV": -1.1}, "Pd 4d": {"electrons_per_atom": 7.9, "centre_eV": -4.25, "lower_mark_eV": -6.4, "upper_mark_eV": -1.4}, "O 2p": {"electrons_per_atom": 5.0, "centre_eV": -3.46, "lower_mark_eV": -6.0, "upper_mark_eV": -1.3}}, "shares_within_0.3_eV_of_the_valence_band_top_percent": {"O 2p": 57, "Mn 3d": 34, "Pd 4d": 5, "the rest": 4}, "shares_within_0.3_eV_of_the_conduction_band_bottom_percent": {"O 2p": 42, "Pd 4d": 36, "Mn 3d": 14, "the rest": 8}, "shares_of_the_highest_filled_state_percent": {"O 2p": 58, "Mn 3d": 34, "Pd 4d": 5, "the rest": 3}, "shares_of_the_lowest_empty_state_percent": {"O 2p": 37, "Pd 4d": 31, "Mn 3d": 23, "the rest": 9}}, "structure": {"cell": {"a": 5.468, "b": 8.744, "c": 5.778, "beta": 110.06}, "sites": [["Na", "4g", 0, 0.1718, 0], ["Mn", "4h", 0, 0.334, 0.5], ["Pd", "2c", 0, 0, 0.5], ["O", "4i", 0.2644, 0, 0.3243], ["O", "8j", 0.2057, 0.1752, 0.7006]], "relaxed_in": "r²SCAN+U (U = 1.7 eV on Mn)", "starting_structure": "a calculated one from the Alexandria database"}, "ground_state": {"method": "r²SCAN+U", "program": "our DFT code", "energy_above_hull_meV_per_atom": 64, "magnetic_order": "antiferromagnetic"}, "notes_on_the_results": {"notes": ["The remaining notes are on the crystal's structure and ground state.", "The electrons with a U may settle in several states, and this is the lowest that a search found in this cell."]}, "run_times": {"this_property": ["Our DFT code, r²SCAN+U single point with density of states (11 atoms, 180 k-points, 1,690-point k-mesh for the density of states, spin-polarised): 2.5 min on 16 vCPUs (Intel Xeon)."]}}